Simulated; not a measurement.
{"material": "amorphous Al₅₇Zn₃₇Si₆ oxide", "nominal_atomic_percent": {"Al": 24.31, "O": 57.36, "Si": 2.56, "Zn": 15.78}, "how_its_cells_were_made": "The learned potential PET-MAD-S 1.6 cooled 6 melts of about 99 atoms (starting temperature 3100 to 3500 K) at 68 to 76 K/ps, with its pressure corrected to DFT's, to 45% of their starting temperature, and then to 300 K in a few ps. VASP, in r²SCAN+rVV10 without spin, then relaxed each glass's atoms and volume at 0 K. Springs kept the hot anions from pairing. So fast a quench leaves more disorder than a real glass has, and the composition may really crystallise or unmix.", "cell": "Number 3 of 6. One cell's values scatter about the glass's.", "atoms_in_the_cell": {"Al": 24, "O": 57, "Si": 3, "Zn": 15}, "structure": {"method": "A learned potential's quench, last relaxed in r²SCAN+rVV10 by our DFT code.", "cubic_cell_side_angstrom": 10.354, "positions_angstrom": {"Al": [[3.12, 3.01, 6.24], [8.65, 0.69, 7.08], [0.29, 2.08, 4.84], [9.56, 3.46, 2.62], [0.05, 8.22, 1.5], [5.44, 0.56, 6.34], [3.07, 0.77, 8.43], [2.43, 4.07, 9.01], [7.15, 9.47, 4.74], [1.29, 6.1, 2.95], [5.76, 7.22, 3.36], [3.41, 1.41, 1.24], [3.64, 5.54, 4.31], [0.43, 9.74, 9.13], [4.92, 3.58, 9.99], [7.19, 2.87, 7.88], [8.31, 6.48, 3.06], [6.43, 4.58, 2.56], [1.3, 0.7, 2.84], [6.22, 1.34, 2.85], [6.92, 9.07, 1.49], [1.03, 6.04, 6.31], [2.29, 3.95, 1.59], [9.83, 2.21, 9.75]], "O": [[9.24, 9.71, 8.2], [5.88, 2.46, 9.08], [7.34, 8.07, 3.73], [9.97, 6.91, 2.71], [8.42, 7.1, 7.85], [5.97, 0.42, 4.36], [8.19, 5.91, 4.74], [0.09, 0.69, 10.26], [8.23, 4.65, 2.42], [7.38, 4.5, 8.66], [0.64, 3.39, 9.14], [4.23, 7.56, 7.32], [10.15, 1.8, 3.08], [3.34, 3.11, 0.29], [1.86, 6.01, 4.7], [3.35, 0.46, 10.12], [2.15, 2.25, 2.2], [3.02, 0.03, 2.48], [0.6, 4.52, 2.14], [1.65, 10.21, 7.95], [3.42, 9.49, 5.63], [4.33, 1.86, 5.63], [3.0, 5.12, 2.7], [5.86, 4.38, 0.87], [8.63, 2.04, 8.51], [4.63, 0.1, 7.89], [5.33, 8.57, 2.25], [2.9, 2.53, 7.95], [5.15, 1.48, 1.48], [4.18, 4.76, 8.97], [6.74, 6.46, 2.03], [0.61, 8.25, 10.07], [4.41, 7.3, 4.64], [9.89, 5.01, 6.55], [8.59, 8.55, 0.99], [5.94, 9.04, 6.05], [0.7, 7.77, 6.41], [5.4, 5.39, 3.74], [9.9, 1.68, 6.36], [1.56, 3.14, 5.53], [7.42, 3.82, 6.23], [6.46, 6.88, 9.35], [1.84, 7.48, 1.92], [9.46, 3.58, 4.47], [7.46, 0.27, 2.22], [8.54, 9.8, 5.7], [3.97, 7.64, 0.0], [1.45, 0.62, 4.64], [9.1, 2.85, 0.87], [2.01, 5.23, 7.57], [1.96, 5.16, 0.07], [0.32, 9.74, 2.28], [6.94, 1.31, 6.89], [8.8, 5.86, 10.17], [4.07, 4.49, 5.77], [6.38, 2.99, 3.39], [6.42, 9.45, 10.11]], "Si": [[4.47, 8.32, 5.93], [8.69, 4.6, 5.49], [7.78, 6.06, 8.87]], "Zn": [[9.25, 0.49, 1.59], [9.22, 8.23, 6.59], [7.79, 4.17, 0.34], [3.46, 8.66, 1.7], [3.54, 0.54, 4.29], [1.48, 9.53, 6.05], [0.07, 5.06, 0.06], [0.34, 3.27, 7.2], [2.16, 7.09, 10.25], [8.12, 8.62, 9.4], [3.97, 5.71, 7.39], [5.03, 8.5, 8.93], [5.79, 3.57, 5.13], [5.52, 0.75, 9.86], [5.36, 6.38, 0.48]]}}, "density": {"method": "The volume that VASP's r²SCAN+rVV10 gave after the learned potential's quench.", "known_error": "It was 4% from the measured density (root mean square) in 45 oxide glasses and dense films.", "g_per_cm3": 3.93}, "thermal_conductivity": {"method": "Calculated by the harmonic theory of Allen and Feldman, in r²SCAN+rVV10 without spin, by our plane-wave PAW DFT code. That relaxed the cell's atoms again at its volume, to 0.003 eV/Å, and found its force constants by perturbation theory, at 500 eV and Γ. They were interpolated to 4×4×4 wavevectors, with the long-ranged forces of the Born charges. A mode's diffusivity sums its couplings to the others by the heat flux, and we gave that sum's delta function a Gaussian's standard deviation of 1.4 meV, which is four spacings of the lower half of the modes. The modes have Bose–Einstein statistics, and the structure is frozen at every temperature. Anharmonicity, the long free paths of sound waves, any electrons' heat and a film's interfaces are left out.", "known_error": "It usually reads low, and it failed its check on films. For about 55 bulk oxide glasses at room temperature, it gave a median 0.8 of the measured value, and 0.65 to 1.1 for eight in ten. About a quarter of those were measured as diffusivities, which we multiplied by our own heat capacities. For 19 oxide and nitride films the median was 0.8 too, but that range was 0.5 to 1.6, and it predicted the changes between one laboratory's films no better than assuming none. In–Zn and In–Ga–Zn oxides read 0.45 to 0.75, and no oxide of Hf or Zr could be checked. Other temperatures are nearly unchecked, and the cold values can be much lower still, as Si₃N₄'s was at 100 K.", "at_300_k_w_per_m_k": 1.07, "along_x_y_and_z_at_300_k_w_per_m_k": [1.08, 1.1, 1.04], "by_temperature_w_per_m_k": {"100 K": 0.455, "150 K": 0.681, "200 K": 0.853, "250 K": 0.978, "300 K": 1.07, "400 K": 1.19, "500 K": 1.25, "600 K": 1.29}}, "dielectric_response": {"method": "Perturbation theory in r²SCAN+rVV10 by our DFT code, on a shifted 2×2×2 mesh, with the ions' part from the harmonic modes at Γ. One soft mode can dominate that part in a cell.", "known_error": "These weren't themselves checked against measurements. In 356 oxide cells both constants were a median 2% above those of a method in VASP, whose static constant erred by about 25% against measured oxides. That one was 1.6 to 1.8 times too high for five of nine films with much La or Zr, and only 0.4 to 0.6 of the four highest measured constants, those of Nb₂O₅, SrTa₂O₆, LaLuO₃ and a bismuth borate.", "electronic_dielectric_constant": 3.07, "static_dielectric_constant": 10.6, "mean_born_charges_e": {"Al": 2.77, "O": -1.88, "Si": 3.15, "Zn": 2.09}}, "run_times": ["r²SCAN+rVV10 relaxation, perturbation theory with a field and Allen–Feldman sums in our DFT code (99 atoms): 481 s on 16 vCPUs (AMD EPYC)."]}